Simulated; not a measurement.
{"formula": "BaCu2O2", "space_group": "I4_1/amd", "property": "surface energy and band edges", "of": {"face": "(1 0 1)", "termination": "half a plane of Cu, with BaO at 0.65 Å beneath it as cut"}, "method": {"name": "r²SCAN on a slab, with HSE06 for the band edges that are marked so", "program": "dft", "known_error": "In our tests on ten faces, ionisation energies were on average 0.4 eV off in HSE06 and 0.8 in r²SCAN, and up to 1.1 and 1.7 too low (MgO), and seven faces' affinities 0.3 and 0.4 eV off on average, and up to 0.9 and 1.2; the surface energy is untested."}, "notes": ["The band edges are the crystal's own, and leave out the face's states in the gap.", "The cut leaves half of one plane on each side, and a face that ends in a whole plane can have very different values.", "The cut breaks 12.1 Ba–O (2.63 to 2.87 Å), 3.0 Cu–Cu (2.86 Å) and 3.0 Cu–O (1.83 Å) bonds per nm², for the two new faces together.", "The Cu–Cu pairs were taken for bonds by their distances alone. Here those atoms are at most weakly bonded to each other, so those pairs are better read as contacts.", "The slab is bare and stoichiometric. A learned potential (PET-OMat) chose its cut and starting positions, from which r²SCAN relaxed it, with its middle held. A reconstruction may have been missed.", "The remaining notes are on the crystal's structure and ground state.", "r²SCAN puts Cu's and Ag's filled d levels too high, so such a compound's gap is typically 0.8 to 1.5 eV too narrow, and can close."], "caution": "Some of these results are doubtful; see the notes after them.", "structure": {"origin_choice": 2, "cell": {"a": 5.729, "c": 10.034}, "sites": [["Ba", "4a", 0, 0.75, 0.125], ["Cu", "8d", 0, 0, 0.5], ["O", "8e", 0, 0.25, 0.1372]], "relaxed_in": "r²SCAN", "starting_structure": "a measured one from the Crystallography Open Database", "slab": {"atoms": 100, "thickness_A": 24.9, "surface_cell": {"a": 6.45, "b": 10.36, "gamma": 97.5}}}, "values": {"surface_energy_J_per_m2": 0.84, "ionisation_energy_eV": 2.65, "electron_affinity_eV": 1.07, "ionisation_energy_hse06_eV": 3.32, "electron_affinity_hse06_eV": 0.74, "gap_at_face_eV": 1.45, "filled_surface_states_above_valence_top_eV": 0.12, "tensile_surface_stress_averaged_over_directions_N_per_m": 0.9, "outer_atoms_move_out_from_slab_middle_A": {"Cu": -1.15}}, "ground_state": {"method": "r²SCAN", "program": "dft", "energy_above_hull_meV_per_atom": 0, "magnetic_order": "none"}, "notes_on_the_results": {"notes": ["Relaxing moves Cu atoms by up to 1.2 Å, so the values are of a face that has rearranged, and may no longer end as it was cut."]}, "run_times": {"this_property": ["The learned potential PET-OMat, first guess at the structure, which DFT may not use (10 atoms): 9 s on 4 vCPUs (AMD EPYC).", "The learned potential PET-OMat, screening and relaxations of candidate slabs, 3 runs (at most 128 atoms): from 76 s (1 face) to 12 min (12 faces) on 16 vCPUs, summing to 15 min.", "r²SCAN relaxation in a fixed cell, 6 runs (cell with vacuum): from 3.1 min (60 atoms, 4 k-points, 4 steps) to 9.1 min (100 atoms, 6 k-points, 5 steps) on 16 vCPUs, summing to 30 min.", "r²SCAN single point, 7 runs: from 10 s (10 atoms, 80 k-points) to 4.8 min (60 atoms, 4 k-points, cell with vacuum) on 4 vCPUs (AMD EPYC), summing to 15 min.", "r²SCAN single point, 9 runs: from 27 s (10 atoms, 1,400 k-points) to 13 min (50 atoms, 100 k-points, cell with vacuum) on 16 vCPUs, summing to 28 min.", "r²SCAN single point with band energies, 3 runs (cell with vacuum): from 5.2 min (80 atoms, 9 k-points, bands at 10 k-points) to 14 min (100 atoms, 8 k-points, bands at 17 k-points) on 16 vCPUs, summing to 30 min.", "r²SCAN single point with band energies (10 atoms, 75 k-points, bands at 1 k-point): 4 s on 4 vCPUs (AMD EPYC).", "HSE06 single point, 3 runs: from 13 s (10 atoms, 75 k-points) to 62 min (60 atoms, 4 k-points, cell with vacuum) on 16 vCPUs, summing to 84 min.", "HSE06 single point (60 atoms, 4 k-points, cell with vacuum): 31 min on 32 vCPUs (Intel Xeon).", "Together these used 67 vCPU-hours.", "These runs were for 4 cuts of its faces together."]}}